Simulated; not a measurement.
{"material": "amorphous In₅₂Zn₄₈ oxide", "nominal_atomic_percent": {"In": 23.01, "O": 55.75, "Zn": 21.24}, "how_its_cells_were_made": "The learned potential PET-MAD-S 1.6 cooled 6 melts of about 100 atoms (starting temperature 2900 to 3500 K) at 63 to 78 K/ps, with its pressure corrected to DFT's, to 45% of their starting temperature, and then to 300 K in a few ps. VASP, in r²SCAN+rVV10 without spin, then relaxed each glass's atoms and volume at 0 K. Springs kept the hot anions from pairing. So fast a quench leaves more disorder than a real glass has, and the composition may really crystallise or unmix.", "cell": "Number 2 of 6. One cell's values scatter about the glass's.", "atoms_in_the_cell": {"In": 22, "O": 54, "Zn": 21}, "structure": {"method": "A learned potential's quench, last relaxed in r²SCAN+rVV10 by our DFT code.", "cubic_cell_side_angstrom": 10.797, "positions_angstrom": {"In": [[3.92, 10.48, 6.66], [6.85, 0.36, 7.58], [10.49, 3.49, 4.89], [0.67, 10.44, 6.07], [7.82, 9.02, 0.17], [2.33, 4.88, 10.18], [4.55, 3.0, 7.57], [5.01, 6.72, 6.94], [7.45, 3.58, 9.72], [8.46, 0.18, 4.88], [8.06, 6.25, 5.08], [9.5, 8.62, 3.07], [2.49, 7.95, 4.04], [8.77, 0.99, 1.65], [2.0, 7.99, 8.44], [10.75, 3.31, 0.8], [0.04, 5.89, 2.52], [3.35, 8.05, 1.05], [2.09, 5.09, 6.42], [0.78, 10.19, 0.48], [1.67, 1.57, 8.92], [9.41, 9.27, 8.2]], "O": [[0.69, 1.71, 5.36], [2.1, 9.36, 2.17], [8.01, 1.97, 8.39], [8.47, 4.11, 5.31], [2.9, 3.29, 8.8], [6.6, 7.48, 0.74], [6.56, 2.32, 2.9], [6.13, 6.87, 8.67], [9.18, 1.66, 3.61], [2.12, 3.66, 1.12], [10.04, 4.01, 2.8], [4.11, 1.86, 5.8], [0.13, 1.27, 1.43], [6.04, 6.98, 5.19], [4.9, 0.92, 8.33], [1.55, 5.9, 8.48], [7.28, 9.61, 8.9], [4.41, 7.87, 3.12], [8.84, 4.98, 9.11], [10.54, 10.07, 4.18], [10.54, 10.74, 9.43], [2.37, 1.48, 3.11], [1.39, 8.28, 10.44], [4.09, 4.91, 6.61], [7.06, 1.52, 5.79], [1.93, 7.04, 5.78], [0.37, 5.35, 0.31], [5.08, 10.74, 3.53], [7.33, 5.49, 3.25], [1.78, 4.14, 4.48], [4.54, 4.54, 2.92], [2.4, 0.64, 10.62], [7.71, 9.33, 3.85], [6.32, 3.96, 7.94], [9.11, 7.85, 9.67], [7.16, 0.09, 0.76], [9.59, 9.74, 1.29], [0.4, 8.64, 7.28], [4.74, 1.85, 0.75], [3.91, 8.39, 7.75], [4.51, 9.35, 10.62], [9.31, 10.71, 6.74], [3.7, 6.35, 10.67], [0.19, 2.94, 9.39], [8.79, 2.58, 0.27], [0.04, 4.81, 6.53], [1.99, 6.53, 2.56], [10.01, 6.91, 4.27], [6.52, 4.64, 0.44], [5.81, 9.8, 6.22], [2.09, 0.14, 7.55], [2.59, 9.83, 5.07], [9.4, 7.06, 1.57], [8.79, 7.21, 6.78]], "Zn": [[5.47, 8.7, 9.11], [5.59, 1.64, 4.49], [2.55, 2.36, 4.83], [5.82, 9.0, 4.34], [7.68, 6.06, 1.46], [2.69, 4.65, 2.78], [5.49, 3.47, 1.67], [10.7, 7.03, 6.16], [3.2, 10.57, 3.28], [8.05, 6.58, 8.47], [5.58, 6.19, 10.46], [7.95, 3.55, 3.43], [2.86, 1.9, 1.29], [4.38, 0.44, 10.18], [7.67, 3.16, 6.77], [5.37, 6.13, 3.47], [5.76, 0.61, 1.89], [10.57, 4.66, 8.45], [0.44, 0.97, 3.37], [9.52, 1.52, 9.41], [10.54, 7.09, 10.64]]}}, "density": {"method": "The volume that VASP's r²SCAN+rVV10 gave after the learned potential's quench.", "known_error": "It was 4% from the measured density (root mean square) in 45 oxide glasses and dense films.", "g_per_cm3": 6.28}, "thermal_conductivity": {"method": "Calculated by the harmonic theory of Allen and Feldman, in r²SCAN+rVV10 without spin, by our plane-wave PAW DFT code. That relaxed the cell's atoms again at its volume, to 0.003 eV/Å, and found its force constants by perturbation theory, at 500 eV and Γ. They were interpolated to 4×4×4 wavevectors, with the long-ranged forces of the Born charges. A mode's diffusivity sums its couplings to the others by the heat flux, and we gave that sum's delta function a Gaussian's standard deviation of 0.96 meV, which is four spacings of the lower half of the modes. The modes have Bose–Einstein statistics, and the structure is frozen at every temperature. Anharmonicity, the long free paths of sound waves, any electrons' heat and a film's interfaces are left out.", "known_error": "It usually reads low, and it failed its check on films. For about 55 bulk oxide glasses at room temperature, it gave a median 0.8 of the measured value, and 0.65 to 1.1 for eight in ten. About a quarter of those were measured as diffusivities, which we multiplied by our own heat capacities. For 19 oxide and nitride films the median was 0.8 too, but that range was 0.5 to 1.6, and it predicted the changes between one laboratory's films no better than assuming none. In–Zn and In–Ga–Zn oxides read 0.45 to 0.75, and no oxide of Hf or Zr could be checked. Other temperatures are nearly unchecked, and the cold values can be much lower still, as Si₃N₄'s was at 100 K.", "at_300_k_w_per_m_k": 0.744, "along_x_y_and_z_at_300_k_w_per_m_k": [0.761, 0.743, 0.727], "by_temperature_w_per_m_k": {"100 K": 0.444, "150 K": 0.566, "200 K": 0.649, "250 K": 0.705, "300 K": 0.744, "400 K": 0.789, "500 K": 0.814, "600 K": 0.828}}, "dielectric_response": {"method": "Perturbation theory in r²SCAN+rVV10 by our DFT code, on a shifted 2×2×2 mesh, with the ions' part from the harmonic modes at Γ. One soft mode can dominate that part in a cell.", "known_error": "These weren't themselves checked against measurements. In 356 oxide cells both constants were a median 2% above those of a method in VASP, whose static constant erred by about 25% against measured oxides. That one was 1.6 to 1.8 times too high for five of nine films with much La or Zr, and only 0.4 to 0.6 of the four highest measured constants, those of Nb₂O₅, SrTa₂O₆, LaLuO₃ and a bismuth borate.", "electronic_dielectric_constant": 4.56, "static_dielectric_constant": 14.9, "mean_born_charges_e": {"In": 3.18, "O": -2.12, "Zn": 2.12}}, "run_times": ["r²SCAN+rVV10 relaxation, perturbation theory with a field and Allen–Feldman sums in our DFT code (97 atoms): 650 s on 16 vCPUs (AMD EPYC)."]}